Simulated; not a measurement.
{"formula": "C7H7N2O8Pr", "space_group": "P-1", "property": "orbital make-up of the electronic states", "method": {"name": "r²SCAN+rVV10, with Löwdin's projections of the states", "program": "our DFT code", "known_error": "In our tests on 61 crystals, our DFT code and VASP agreed within 0.05 eV on a centre and 1 point on a share nine times in ten, but another choice of orbitals often changes a share by 10 to 60% of itself, and typically moves a centre by 0.1 eV, or by 0.3 for an early metal's d and 0.7 for a metal's p."}, "notes": ["Our DFT code projects the states on free atoms' orbitals, made orthogonal by Löwdin's method, and our own script averages over energy, so counts and shares are approximate.", "A shell's centre is the mean energy of the middle 80% of its filled states, over all its element's atoms, and its marks are the means around their 10% and 90% points. Its count includes its share of the bonds, so a formally empty shell has one too.", "Energies are from the valence-band top, and states are counted down to −12 eV. A shell may have gaps between its marks, so its centre is a mean and needn't be a level. Weight in a distant band can pull a mark far out, and the centre too.", "The shares of the highest filled and the lowest empty state are means over any states that are degenerate with them. Those within 0.3 eV can differ, since a flatter band nearby can outweigh that state.", "The rest of the states lies in shells that aren't named, such as most elements' outer s, or in no orbital, as between the atoms. Most metals' empty p shells aren't projected on, so their neighbours' counts and shares take in part of that weight.", "The d shell of Pr is wide enough to take in part of the neighbours' states, so its weight in the filled states can be too high.", "The remaining notes are on the crystal's structure and ground state.", "Pr is calculated as trivalent, with its 4f electrons held in the core, so their moment and levels are left out. Its PAW file is pslibrary's, regenerated with an added f projector that was set by agreement with VASP.", "Pr's filled 4f level can really lie above the anions' bands, and narrow the gap greatly.", "The gap in r²SCAN+rVV10 is usually too narrow, unless a real 4f level lies inside it."], "caution": "Some of these results are doubtful; see the notes after them.", "structure": {"cell": {"a": 7.819, "b": 8.597, "c": 8.669, "alpha": 115.4, "beta": 100.06, "gamma": 97.36}, "sites": [["Pr", "2i", 0.1612, 0.4187, 0.1772], ["C", "2i", 0.0723, 0.9945, 0.0711], ["C", "2i", 0.1093, 0.3452, 0.7518], ["C", "2i", 0.2275, 0.2208, 0.7466], ["C", "2i", 0.243, 0.0894, 0.5891], ["C", "2i", 0.4189, 0.1297, 0.9016], ["C", "2i", 0.4337, -0.0032, 0.7436], ["C", "2i", 0.4407, 0.5246, 0.5658], ["O", "2i", 0.0074, 0.3245, 0.6136], ["O", "2i", 0.0563, 0.849, 0.0755], ["O", "2i", 0.0783, 0.7033, 0.713], ["O", "2i", 0.1142, 0.467, 0.9035], ["O", "2i", 0.1927, 0.1301, 0.171], ["O", "2i", 0.2827, 0.5251, 0.5035], ["O", "2i", 0.3004, 0.7264, 0.2503], ["O", "2i", 0.4907, 0.4394, 0.2783], ["N", "2i", 0.3128, 0.2386, 0.903], ["N", "2i", 0.344, 0.9756, 0.5883], ["H", "2i", 0.0231, 0.7168, 0.6106], ["H", "2i", 0.1606, 0.6299, 0.6638], ["H", "2i", 0.1723, 0.075, 0.4624], ["H", "2i", 0.2278, 0.7744, 0.1853], ["H", "2i", 0.3243, 0.8138, 0.3773], ["H", "2i", 0.4935, 0.1501, 0.0289], ["H", "2i", 0.4787, 0.0915, 0.2567]], "relaxed_in": "r²SCAN+rVV10", "starting_structure": "a measured one from the Crystallography Open Database"}, "values": {"filled_shells": {"Pr 5d": {"electrons_per_atom": 1.1, "centre_eV": -3.32, "lower_mark_eV": -7.0, "upper_mark_eV": -0.8}, "C 2p": {"electrons_per_atom": 2.3, "centre_eV": -5.55, "lower_mark_eV": -10.4, "upper_mark_eV": -1.1}, "O 2p": {"electrons_per_atom": 4.7, "centre_eV": -3.08, "lower_mark_eV": -6.8, "upper_mark_eV": -0.6}, "N 2p": {"electrons_per_atom": 3.5, "centre_eV": -3.99, "lower_mark_eV": -9.7, "upper_mark_eV": -0.7}, "H 1s": {"electrons_per_atom": 0.5, "centre_eV": -6.09, "lower_mark_eV": -9.2, "upper_mark_eV": -3.2}}, "shares_within_0.3_eV_of_the_valence_band_top_percent": {"O 2p": 61, "N 2p": 14, "C 2p": 13, "H 1s": 2, "Pr 5d": 1, "the rest": 9}, "shares_within_0.3_eV_of_the_conduction_band_bottom_percent": {"N 2p": 45, "C 2p": 42, "O 2p": 8, "Pr 5d": 1, "the rest": 3}, "shares_of_the_highest_filled_state_percent": {"O 2p": 78, "C 2p": 11, "N 2p": 2, "H 1s": 1, "the rest": 9}, "shares_of_the_lowest_empty_state_percent": {"N 2p": 48, "C 2p": 40, "O 2p": 6, "Pr 5d": 1, "the rest": 4}}, "ground_state": {"method": "r²SCAN+rVV10", "program": "our DFT code", "energy_above_hull_meV_per_atom": 147, "magnetic_order_without_4f_moments": "none"}, "notes_on_the_results": {"notes": ["What a shell has below the lowest energy that is counted, as in the 2s bands of N, O and F, is left out, so its count can be short. That limit may run through a band here, so the marks and centres of C 2p may depend on it."]}, "run_times": {"this_property": ["Our DFT code, r²SCAN+rVV10 single point with density of states (50 atoms, 4×4×4 k-mesh, 8×8×8 k-mesh for the density of states): 3.6 min on 16 vCPUs (AMD EPYC)."]}}